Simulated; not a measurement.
{"series": "Binding of Cl⁻, to give M(IV) with 2 × chloride, at a net charge of +2", "what_changes": "the element M", "about": "These values are gathered from the members' own records, and the series may have further members that aren't given here. A pair of members is compared in the methods that have both. The methods disagree on it if two put it in opposite orders, each by more than any stated margin, and it's otherwise too close to tell if one is within that margin. Signs are counted likewise. A percentage is null where the mean size is within the margin. Agreement between methods doesn't show that they're right.", "quantities": [{"quantity": "log₁₀ K of binding, with 12 outer waters", "methods_and_checks": ["Single points in def2-TZVPD and SMD water, with any CCSD(T) in a local approximation (DLPNO) and near its basis limit, on B3LYP-D4's structures and vibrations of the lowest forms that a learned potential proposed, at 25 °C. Any CCSD(T) has ωB97M-V's outer waters. All methods share their arrangements, which scatter by about 6 kJ/mol a solute, so small differences between members may be chance. Against 553 binding constants that were measured, or follow from measured constants, ωB97M-V's values with 12 outer waters were 2.5 powers of ten off on average (50% of their mean size), with a mean error of +1.8. The other methods' average misses were: PBE0-D3(BJ) 3.3, r²SCAN-D4 2.9, CCSD(T) 2.5 (on 131). Between like-charged cases that differ only in the ion or the ligand, the 2741 changes were off by 67% of their measured mean size, and 92% of the 1754 of a power of ten or more had the right sign. Within one oxidation state, the 2708 changes were off by 67% of their measured mean size, and 92% of the 1736 of a power of ten or more had the right sign. The check of ωB97M-V, whose marks were 2 powers of ten, 50% and 85%, was missed.", {"for": ["Ti"], "about": "The local approximation can err more for a metal's oxo ions than for other species. On seven such reactions it was within 0.04 eV of canonical CCSD(T) for four, and off by 1.0, 2.2 and 2.3 powers of ten for the rest, the last being for HMnO₄'s pKa with no outer waters, which it puts at −2.0 against the canonical −4.3 (about 50% off)."}], "members": [{"member": "Ti", "note": "[TiCl(H₂O)₅]³⁺ + Cl⁻ ⇌ [TiCl₂(H₂O)₄]²⁺ + H₂O.", "ωB97M-V": -4.9, "PBE0-D3(BJ)": -4.5, "r²SCAN-D4": -5.2, "CCSD(T)": -2.2}, {"member": "Zr", "note": "[ZrCl(H₂O)₇]³⁺ + Cl⁻ ⇌ [ZrCl₂(H₂O)₆]²⁺ + H₂O.", "ωB97M-V": -5.6, "PBE0-D3(BJ)": -3.9, "r²SCAN-D4": -5.1, "CCSD(T)": -3.4}, {"member": "Sn", "note": "[SnCl(H₂O)₅]³⁺ + Cl⁻ ⇌ [SnCl₂(H₂O)₄]²⁺ + H₂O.", "ωB97M-V": 4.4, "PBE0-D3(BJ)": 4.1, "r²SCAN-D4": 2.8, "CCSD(T)": 6.2}, {"member": "Ce", "note": "[CeCl(H₂O)₇]³⁺ + Cl⁻ ⇌ [CeCl₂(H₂O)₆]²⁺ + H₂O.", "ωB97M-V": -1.6, "PBE0-D3(BJ)": -0.5, "r²SCAN-D4": -0.4}, {"member": "Hf", "note": "[HfCl(H₂O)₇]³⁺ + Cl⁻ ⇌ [HfCl₂(H₂O)₅]²⁺ + 2 H₂O.", "ωB97M-V": 0.6, "PBE0-D3(BJ)": 3.2, "r²SCAN-D4": 1.4, "CCSD(T)": 3.5}], "agreement": {"margin": 0.5, "all methods": {"on_each_member's_sign": {"agree": 4, "disagree": 0, "too_close_to_tell": 1}, "on_each_pair's_order": {"agree": 9, "disagree": 1}}, "PBE0-D3(BJ) against ωB97M-V": {"on_each_member's_sign": {"agree": 4, "disagree": 0, "too_close_to_tell": 1}, "on_each_pair's_order": {"agree": 9, "disagree": 1}, "mean_difference": 1.1, "mean_absolute_difference_as_percent_of_the_mean_size": 35.7, "mean_absolute_difference_in_changes_between_members_as_percent_of_their_mean_size": 27.8}, "r²SCAN-D4 against ωB97M-V": {"on_each_member's_sign": {"agree": 4, "disagree": 0, "too_close_to_tell": 1}, "on_each_pair's_order": {"agree": 9, "disagree": 0, "too_close_to_tell": 1}, "mean_difference": 0.12, "mean_absolute_difference_as_percent_of_the_mean_size": 25.7, "mean_absolute_difference_in_changes_between_members_as_percent_of_their_mean_size": 26.3}, "CCSD(T) against ωB97M-V": {"on_each_member's_sign": {"agree": 4, "disagree": 0}, "on_each_pair's_order": {"agree": 6, "disagree": 0}, "mean_difference": 2.4, "mean_absolute_difference_as_percent_of_the_mean_size": 61.9, "mean_absolute_difference_in_changes_between_members_as_percent_of_their_mean_size": 10.7}}}, {"quantity": "log₁₀ K of binding, with no outer waters", "methods_and_checks": ["Single points in def2-TZVPD and SMD water, with any CCSD(T) in a local approximation (DLPNO) and near its basis limit, on B3LYP-D4's structures and vibrations of the lowest forms that a learned potential proposed, at 25 °C. Each species' form was chosen by ωB97M-V, allowing for outer waters, and so needn't be its lowest without them, or in another method. Against 553 binding constants that were measured, or follow from measured constants, ωB97M-V's values with no outer waters were 9.3 powers of ten off on average (185% of their mean size), with a mean error of +9.3. The other methods' average misses were: PBE0-D3(BJ) 10.0, r²SCAN-D4 10.1, LC-ωPBE-D3(BJ) 10.4, CCSD(T) 9.1 (on 188). Between like-charged cases that differ only in the ion or the ligand, the 2741 changes were off by 121% of their measured mean size, and 93% of the 1754 of a power of ten or more had the right sign. Within one oxidation state, the 2708 changes were off by 120% of their measured mean size, and 93% of the 1736 of a power of ten or more had the right sign. The check of ωB97M-V, whose marks were 2 powers of ten, 50% and 85%, was missed.", {"for": ["Ti"], "about": "The local approximation can err more for a metal's oxo ions than for other species. On seven such reactions it was within 0.04 eV of canonical CCSD(T) for four, and off by 1.0, 2.2 and 2.3 powers of ten for the rest, the last being for HMnO₄'s pKa with no outer waters, which it puts at −2.0 against the canonical −4.3 (about 50% off)."}], "members": [{"member": "Ti", "note": "[TiCl(H₂O)₅]³⁺ + Cl⁻ ⇌ [TiCl₂(H₂O)₄]²⁺ + H₂O.", "ωB97M-V": 17.0, "PBE0-D3(BJ)": 18.5, "r²SCAN-D4": 18.6, "LC-ωPBE-D3(BJ)": 17.4, "CCSD(T)": 19.7}, {"member": "Zr", "note": "[ZrCl(H₂O)₇]³⁺ + Cl⁻ ⇌ [ZrCl₂(H₂O)₆]²⁺ + H₂O.", "ωB97M-V": 8.9, "PBE0-D3(BJ)": 10.0, "r²SCAN-D4": 9.7, "LC-ωPBE-D3(BJ)": 9.4, "CCSD(T)": 11.2}, {"member": "Sn", "note": "[SnCl(H₂O)₅]³⁺ + Cl⁻ ⇌ [SnCl₂(H₂O)₄]²⁺ + H₂O.", "ωB97M-V": 18.4, "PBE0-D3(BJ)": 19.6, "r²SCAN-D4": 19.2, "LC-ωPBE-D3(BJ)": 18.8, "CCSD(T)": 20.2}, {"member": "Ce", "note": "[CeCl(H₂O)₇]³⁺ + Cl⁻ ⇌ [CeCl₂(H₂O)₆]²⁺ + H₂O.", "ωB97M-V": 10.1, "PBE0-D3(BJ)": 11.5, "r²SCAN-D4": 11.9, "LC-ωPBE-D3(BJ)": 10.8}, {"member": "Hf", "note": "[HfCl(H₂O)₇]³⁺ + Cl⁻ ⇌ [HfCl₂(H₂O)₅]²⁺ + 2 H₂O.", "ωB97M-V": 8.0, "PBE0-D3(BJ)": 10.2, "r²SCAN-D4": 8.9, "LC-ωPBE-D3(BJ)": 9.7, "CCSD(T)": 10.9}], "agreement": {"margin": 0.5, "all methods": {"on_each_member's_sign": {"agree": 5, "disagree": 0}, "on_each_pair's_order": {"agree": 8, "disagree": 0, "too_close_to_tell": 2}}, "PBE0-D3(BJ) against ωB97M-V": {"on_each_member's_sign": {"agree": 5, "disagree": 0}, "on_each_pair's_order": {"agree": 9, "disagree": 0, "too_close_to_tell": 1}, "mean_difference": 1.48, "mean_absolute_difference_as_percent_of_the_mean_size": 11.9, "mean_absolute_difference_in_changes_between_members_as_percent_of_their_mean_size": 8.7}, "r²SCAN-D4 against ωB97M-V": {"on_each_member's_sign": {"agree": 5, "disagree": 0}, "on_each_pair's_order": {"agree": 10, "disagree": 0}, "mean_difference": 1.18, "mean_absolute_difference_as_percent_of_the_mean_size": 9.5, "mean_absolute_difference_in_changes_between_members_as_percent_of_their_mean_size": 9.7}, "LC-ωPBE-D3(BJ) against ωB97M-V": {"on_each_member's_sign": {"agree": 5, "disagree": 0}, "on_each_pair's_order": {"agree": 9, "disagree": 0, "too_close_to_tell": 1}, "mean_difference": 0.74, "mean_absolute_difference_as_percent_of_the_mean_size": 5.9, "mean_absolute_difference_in_changes_between_members_as_percent_of_their_mean_size": 10.0}, "CCSD(T) against ωB97M-V": {"on_each_member's_sign": {"agree": 4, "disagree": 0}, "on_each_pair's_order": {"agree": 4, "disagree": 0, "too_close_to_tell": 2}, "mean_difference": 2.42, "mean_absolute_difference_as_percent_of_the_mean_size": 18.5, "mean_absolute_difference_in_changes_between_members_as_percent_of_their_mean_size": 9.4}}}, {"quantity": "the product's shortest bond from the centre to that ligand, in Å", "methods_and_checks": ["B3LYP-D4 in C-PCM water, with no outer waters. Each species' form was chosen by ωB97M-V, allowing for outer waters, and so needn't be its lowest without them, or in another method."], "members": [{"member": "Ti", "note": "In [TiCl₂(H₂O)₄]²⁺.", "B3LYP-D4": 2.21}, {"member": "Zr", "note": "In [ZrCl₂(H₂O)₆]²⁺.", "B3LYP-D4": 2.473}, {"member": "Sn", "note": "In [SnCl₂(H₂O)₄]²⁺.", "B3LYP-D4": 2.353}, {"member": "Ce", "note": "In [CeCl₂(H₂O)₆]²⁺.", "B3LYP-D4": 2.603}, {"member": "Hf", "note": "In [HfCl₂(H₂O)₅]²⁺.", "B3LYP-D4": 2.417}]}]}